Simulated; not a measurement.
{"formula": "ZnAl2(SeO3)4", "space_group": "Pc", "property": "orbital make-up of the electronic states", "method": {"name": "r²SCAN, with Löwdin's projections of the states", "program": "our DFT code", "known_error": "In our tests on 61 crystals, our DFT code and VASP agreed within 0.05 eV on a centre and 1 point on a share nine times in ten, but another choice of orbitals often changes a share by 10 to 60% of itself, and typically moves a centre by 0.1 eV, or by 0.3 for an early metal's d and 0.7 for a metal's p."}, "notes": ["Our DFT code projects the states on free atoms' orbitals, made orthogonal by Löwdin's method, and our own script averages over energy, so counts and shares are approximate.", "A shell's centre is the mean energy of the middle 80% of its filled states, over all its element's atoms, and its marks are the means around their 10% and 90% points. Its count includes its share of the bonds, so a formally empty shell has one too.", "What a shell has below the lowest energy that is counted, as in the 2s bands of N, O and F, is left out, so its count can be short.", "In our tests against measurement (in arXiv:1505.05245 and arXiv:2007.11150), r²SCAN put the d states of Zn and Cd 1.6 to 3.2 eV too high.", "Energies are from the valence-band top, and states are counted down to −12 eV, or −17 for Zn 3d. A shell may have gaps between its marks, so its centre is a mean and needn't be a level. Weight in a distant band can pull a mark far out, and the centre too.", "The shares of the highest filled and the lowest empty state are means over any states that are degenerate with them. Those within 0.3 eV can differ, since a flatter band nearby can outweigh that state.", "The rest of the states lies in shells that aren't named, such as most elements' outer s, or in no orbital, as between the atoms. Most metals' empty p shells aren't projected on, so their neighbours' counts and shares take in part of that weight.", "These states are calculated without spin–orbit coupling, which would split Se 4p.", "The remaining notes are on the crystal's structure and ground state.", "The gap in r²SCAN is typically 20 to 30% too narrow, by our tests."], "structure": {"cell": {"a": 8.008, "b": 7.827, "c": 7.887, "beta": 91.44}, "sites": [["Zn", "2a", -0.0015, 0.1049, 0.0012], ["Al", "2a", 0.1622, 0.2548, 0.408], ["Al", "2a", 0.6544, 0.2438, 0.9009], ["Se", "2a", 0.3464, 0.0698, 0.1099], ["Se", "2a", 0.4785, 0.4388, 0.5766], ["Se", "2a", 0.7424, 0.1787, 0.3272], ["Se", "2a", 0.9748, 0.4143, 0.7072], ["O", "2a", 0.0649, 0.4659, 0.362], ["O", "2a", 0.1388, 0.2977, 0.6415], ["O", "2a", 0.1773, 0.1942, 0.1743], ["O", "2a", 0.2219, 0.0198, 0.4524], ["O", "2a", 0.385, 0.3228, 0.4154], ["O", "2a", 0.4447, 0.2188, -0.001], ["O", "2a", 0.5861, 0.2779, 0.6753], ["O", "2a", 0.64, 0.4718, 0.9674], ["O", "2a", 0.6455, 0.0059, 0.8563], ["O", "2a", 0.7872, 0.1732, 0.1135], ["O", "2a", 0.8857, 0.2595, 0.8345], ["O", "2a", 0.9397, 0.1331, 0.4091]], "relaxed_in": "r²SCAN", "starting_structure": "a guess, made by putting other elements into another crystal's structure, and relaxing or resizing it with learned potentials"}, "values": {"filled_shells": {"Zn 3d": {"electrons_per_atom": 9.9, "centre_eV": -4.75, "lower_mark_eV": -6.1, "upper_mark_eV": -2.8}, "Al 3p": {"electrons_per_atom": 0.8, "centre_eV": -5.11, "lower_mark_eV": -9.4, "upper_mark_eV": -2.1}, "Se 4p": {"electrons_per_atom": 2.1, "centre_eV": -5.08, "lower_mark_eV": -7.0, "upper_mark_eV": -1.3}, "O 2p": {"electrons_per_atom": 5.0, "centre_eV": -3.07, "lower_mark_eV": -7.0, "upper_mark_eV": -0.8}}, "shares_within_0.3_eV_of_the_valence_band_top_percent": {"O 2p": 76, "Se 4p": 11, "Zn 3d": 1, "the rest": 12}, "shares_within_0.3_eV_of_the_conduction_band_bottom_percent": {"Se 4p": 56, "O 2p": 26, "Al 3p": 1, "the rest": 17}, "shares_of_the_highest_filled_state_percent": {"O 2p": 75, "Se 4p": 12, "Zn 3d": 1, "the rest": 12}, "shares_of_the_lowest_empty_state_percent": {"Se 4p": 55, "O 2p": 25, "Al 3p": 1, "the rest": 18}}, "ground_state": {"method": "r²SCAN", "program": "our DFT code", "energy_above_hull_meV_per_atom": 2, "magnetic_order": "none"}, "run_times": {"this_property": ["Our DFT code, r²SCAN single point with density of states (38 atoms, 48 k-points, 7×7×7 k-mesh for the density of states): 2.8 min on 16 vCPUs (AMD EPYC)."]}}